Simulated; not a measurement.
{"formula": "LaYCo", "space_group": "Cm", "property": "magnetic ordering temperature, exchange couplings and magnons", "method": {"name": "r²SCAN linear response, with a classical Monte Carlo", "program": "The DFT code and UppASD 6.0.2"}, "notes": ["These values belong to the calculated collinear order, which may well not be the real one, and another order would have others.", "The spins are turned slightly, with all the electrons free to relax, and the energy is mapped on E = −Σ J e·e over pairs of unit vectors, so a positive J favours parallel spins.", "The response is on a k-mesh of 324 points, with 132 empty bands and a smearing of 0.1 eV.", "The Curie–Weiss temperature is much rougher than an ordering temperature, and can have the wrong sign where couplings compete.", "A coupling's neighbours are the number of such pairs that an atom of its first site has, on average.", "An element's sites are numbered as they come in the structure.", "The remaining notes are on the crystal's structure and ground state.", "r²SCAN puts the magnetic metals Cr, Fe and Co too low in energy beside many of their compounds, so one that has been made can seem unstable, most of all where that element is among its competing phases.", "r²SCAN can give a metal moments that are too large, or that the real one lacks, and can choose the wrong order."], "caution": "Some of these results are doubtful; see the notes after them.", "values": {"neel_temperature_K": 249, "mean_field_temperature_K": 414, "curie_weiss_temperature_K": 311, "model_keeps_the_order": true, "magnon_bandwidth_meV": 302, "fastest_magnon_speed_km_per_s": 33, "slowest_magnon_speed_km_per_s": 11, "mean_spins_within_spheres_μB": {"Co1": 1.16, "Co2": 1.22}, "chief_couplings": [{"pair": "Co1–Co2", "distance_Å": 2.97, "neighbours": 1, "spins": "parallel", "J_meV": 18.2}, {"pair": "Co1–Co2", "distance_Å": 4.44, "neighbours": 2, "spins": "opposed", "J_meV": -7.6}, {"pair": "Co1–Co2", "distance_Å": 7.23, "neighbours": 1, "spins": "opposed", "J_meV": -5.2}, {"pair": "Co1–Co1", "distance_Å": 3.61, "neighbours": 2, "spins": "parallel", "J_meV": 28.4}, {"pair": "Co2–Co2", "distance_Å": 3.61, "neighbours": 2, "spins": "parallel", "J_meV": 33.6}, {"pair": "Co2–Co2", "distance_Å": 7.21, "neighbours": 2, "spins": "parallel", "J_meV": 5.1}, {"pair": "Co2–Co2", "distance_Å": 7.21, "neighbours": 4, "spins": "opposed", "J_meV": 0.7}]}, "structure": {"cell": {"a": 13.181, "b": 3.605, "c": 8.349, "beta": 125.81}, "sites": [["La", "2a", 0, 0, 0], ["La", "2a", 0.4206, 0, 0.341], ["Y", "2a", 0.1717, 0, 0.8084], ["Y", "2a", 0.7565, 0, 0.484], ["Co", "2a", 0.4672, 0, 0.6955], ["Co", "2a", 0.7034, 0, 0.1016]], "relaxed_in": "r²SCAN", "starting_structure": "a calculated one from the Alexandria database"}, "ground_state": {"method": "r²SCAN", "program": "dft", "energy_above_hull_meV_per_atom": 78, "magnetic_order": "antiferromagnetic"}, "notes_on_the_results": {"notes": ["In this calculation it is a metal. The moments on La1 (0.13 μB) and Y1 (0.11 μB) count as induced, and not as spins.", "All of one atom's couplings add up to: Co1 +102, Co2 +111 meV. In such a sum each counts as positive where it favours this order. The model fades them out between 7 and 14 Å, and each sum is of the faded ones, though the chief couplings are given whole. In the model, parallel spins lie 13 meV per spin above this order, with the structure held.", "In the model this order is stable against every small turn, so no spiral, canting or other order lies lower.", "Pairs with the small moments of Co1 carry 66% of the couplings. Such moments change their size as they turn, which the model leaves out, so the temperatures are rough.", "The magnons are from linear spin-wave theory without anisotropy. The higher magnons would be broadened by the electrons' spin flips.", "The remaining notes are on the crystal's structure and ground state.", "Another structure of this formula, one from Alexandria in space group Immm, lies 7 meV per atom below the crystal."]}, "run_times": {"this_property": ["r²SCAN single point (12 atoms, 54 k-points, spin-polarised, light settings): 61 s on 4 vCPUs (Intel Xeon).", "r²SCAN single point with exchange couplings (12 atoms, 324 k-points, spin-polarised): 70 min on 32 vCPUs (Intel Xeon).", "UppASD, classical Heisenberg Monte Carlo temperature scan with the model's ground state and spin waves (4 spins and 270 couplings per cell, supercells of some thousands of spins): 43 s on 16 vCPUs (AMD EPYC).", "Together these used 38 vCPU-hours."]}}